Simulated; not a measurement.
{"material": "amorphous Si₆₄N₃₆ at 2.818 g/cm³", "nominal_atomic_percent": {"N": 36.0, "Si": 64.0}, "how_its_cells_were_made": "Learned potentials (NEPs) cooled 6 melts of about 100 atoms (starting temperature 3100 to 3600 K) at 5.4 to 24 K/ps, at the stated density. Of several coolings of each, the amorphous one of lowest energy was annealed by the learned potential PET-MAD. The amorphous ones were 6 from NEP89. VASP, in r²SCAN+rVV10 without spin, then relaxed each glass's atoms at 0 K. Springs hindered gas molecules from forming while it was hot. The density is an input. So fast a quench leaves far more dangling bonds than a real film has, and the composition may really crystallise or unmix.", "cell": "Number 3 of 6. One cell's values scatter about the glass's.", "atoms_in_the_cell": {"N": 36, "Si": 64}, "structure": {"method": "A learned potential's quench, last relaxed in r²SCAN+rVV10 by our DFT code.", "cubic_cell_side_angstrom": 11.069, "positions_angstrom": {"N": [[8.81, 10.46, 0.15], [7.79, 11.05, 2.87], [6.53, 6.41, 0.19], [5.74, 6.9, 5.55], [9.51, 4.12, 8.02], [8.62, 10.27, 5.54], [7.47, 5.69, 8.83], [6.39, 4.61, 4.09], [5.14, 6.52, 2.68], [8.18, 1.92, 1.01], [8.5, 8.27, 3.52], [7.17, 2.79, 8.55], [3.57, 8.21, 4.31], [6.35, 9.56, 7.12], [5.95, 4.41, 6.71], [0.64, 8.31, 8.02], [5.4, 7.35, 8.49], [8.35, 2.66, 3.9], [0.07, 10.81, 6.86], [8.43, 5.48, 2.35], [6.54, 0.93, 5.37], [0.05, 10.47, 9.64], [8.34, 5.73, 5.93], [11.01, 6.03, 6.8], [8.7, 10.65, 8.31], [8.72, 4.37, 10.8], [6.86, 8.81, 1.53], [6.15, 0.1, 9.43], [10.1, 6.53, 9.48], [6.11, 9.52, 4.32], [9.12, 7.6, 0.82], [10.44, 4.01, 5.22], [9.46, 1.81, 9.6], [6.61, 3.98, 1.64], [9.22, 1.79, 6.61], [7.42, 8.6, 9.75]], "Si": [[6.43, 2.29, 0.81], [9.44, 0.06, 6.79], [9.77, 4.91, 6.48], [6.68, 5.42, 5.57], [8.86, 0.41, 1.59], [9.3, 8.72, 5.01], [2.25, 8.81, 5.29], [3.5, 3.3, 0.22], [4.39, 9.72, 4.16], [7.63, 5.19, 0.81], [3.59, 3.29, 2.53], [0.82, 10.01, 8.2], [4.54, 3.5, 6.21], [0.35, 8.9, 4.01], [0.71, 9.35, 10.83], [3.79, 6.82, 8.98], [0.38, 2.42, 0.82], [7.72, 4.1, 3.16], [3.22, 9.9, 8.14], [4.45, 6.79, 4.35], [0.47, 1.38, 4.23], [9.05, 5.18, 9.31], [8.84, 2.55, 8.14], [9.55, 0.07, 9.75], [2.54, 7.9, 10.71], [2.87, 1.15, 10.46], [1.83, 1.9, 8.43], [0.37, 6.74, 3.07], [3.71, 10.68, 2.2], [8.08, 8.89, 0.28], [4.53, 10.61, 9.92], [7.16, 1.34, 3.78], [1.33, 0.85, 6.29], [2.25, 7.8, 7.43], [9.7, 2.46, 5.02], [10.43, 7.22, 7.92], [9.2, 7.04, 2.49], [4.39, 4.6, 9.59], [3.43, 10.88, 6.06], [6.87, 10.35, 5.67], [6.05, 1.85, 9.47], [1.4, 4.28, 10.95], [7.14, 9.98, 8.65], [10.57, 7.35, 10.96], [1.66, 5.69, 6.92], [5.06, 1.5, 2.6], [1.32, 6.36, 0.95], [4.85, 1.46, 5.09], [7.28, 9.4, 3.05], [6.7, 7.02, 9.6], [8.47, 7.35, 6.67], [1.28, 3.04, 2.85], [6.19, 7.82, 6.98], [6.41, 4.36, 8.36], [10.99, 10.86, 2.67], [4.02, 2.56, 8.25], [2.01, 4.2, 8.7], [0.69, 4.71, 4.26], [9.33, 2.74, 0.03], [1.6, 0.04, 1.11], [4.23, 9.07, 0.57], [2.99, 4.97, 5.13], [5.32, 4.78, 2.73], [5.7, 7.5, 1.33]]}}, "density": {"method": "It's an input.", "g_per_cm3": 2.82}, "pressure": {"method": "The static pressure at that density, in r²SCAN+rVV10 by our DFT code.", "known_error": "It was within 1.5 GPa of VASP's in 19 films. It depends on the quench, and isn't a prediction of a deposited film's stress.", "gpa": 2.5}, "thermal_conductivity": {"method": "Calculated by the harmonic theory of Allen and Feldman, in r²SCAN+rVV10 without spin, by our plane-wave PAW DFT code. That relaxed the cell's atoms again at its volume, to 0.003 eV/Å, and found its force constants by perturbation theory, at 500 eV and the k-point (¼, ¼, ¼). They were interpolated to 4×4×4 wavevectors. The long-ranged forces of the Born charges are left out in this cell, where the filled and empty levels at that k-point, which may be a defect's, lie within 0.5 eV, and the levels there are smeared by 0.05 eV. A mode's diffusivity sums its couplings to the others by the heat flux, and we gave that sum's delta function a Gaussian's standard deviation of 1.4 meV, which is four spacings of the lower half of the modes. The modes have Bose–Einstein statistics, and the structure is frozen at every temperature. Anharmonicity, the long free paths of sound waves, any electrons' heat and a film's interfaces are left out.", "known_error": "It failed its check, and can read far too low. For 17 films of silicon nitride, silicon and carbon at room temperature, it gave a median 0.7 of the measured value, and 0.4 to 1.0 for eight in ten. It told them apart no better than one constant does. Hydrogenated silicon came out at a third of the measured value, and a bulk diamond-like carbon at under a tenth. Three carbon films read 0.8 to 1.5 at room temperature, and 0.4 to 0.9 at 100 K.", "cautions": ["Some of these results are doubtful; see the notes after them."], "at_300_k_w_per_m_k": 1.04, "along_x_y_and_z_at_300_k_w_per_m_k": [0.849, 1.15, 1.12], "by_temperature_w_per_m_k": {"100 K": 0.474, "150 K": 0.706, "200 K": 0.862, "250 K": 0.967, "300 K": 1.04, "400 K": 1.13, "500 K": 1.17, "600 K": 1.2}, "notes_on_the_results": {"cautions": ["In this cell, halving or doubling the Gaussian changes the value at 100 K by 16%."]}}, "run_times": ["r²SCAN+rVV10 relaxation, perturbation theory and Allen–Feldman sums in our DFT code (100 atoms): 504 s on 16 vCPUs (AMD EPYC)."]}